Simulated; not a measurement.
{"formula": "YCo2In", "space_group": "Pmma", "property": "a calculation that gave no result", "of": {"calculation": "a search for hops corrected by DFT", "settings": {"ion": "Co", "by": "interstitial", "directions": 1}}, "method": {"name": "a search for hops corrected by DFT, for the crystal as relaxed in r²SCAN", "program": "UPET 0.3.1, and the DFT code"}, "notes": ["The remaining notes are on the crystal's structure and ground state.", "r²SCAN puts the magnetic metals Cr, Fe and Co too low in energy beside many of their compounds, so one that has been made can seem unstable, most of all where that element is among its competing phases.", "r²SCAN can give a metal moments that are too large, or that the real one lacks, and can choose the wrong order."], "caution": "The crystal's structure or ground state is in some doubt; see the notes after the results.", "structure": {"cell": {"a": 4.982, "b": 4, "c": 7.289}, "sites": [["Y", "2e", 0.25, 0, 0.2917], ["Co", "2b", 0, 0.5, 0], ["Co", "2e", 0.25, 0, 0.9179], ["In", "2f", 0.25, 0.5, 0.6494]], "relaxed_in": "r²SCAN", "starting_structure": "a calculated one from the Materials Project"}, "ground_state": {"method": "r²SCAN", "program": "dft", "energy_above_hull_meV_per_atom": 23, "magnetic_order": "antiferromagnetic", "kind_of_order_is_decided_in_this_method": false}, "notes_on_the_results": {"notes": ["No barrier is given for interstitial Co, since DFT moves the atoms at the two ends of one hop by over a third of its length in all, so one end may have slid into the other. The search ran in the learned potential PET-OMat, in a supercell of 64 atoms that repeats every 9.4 Å, with the crystal's lattice held. The interstitial is neutral, since the crystal is a metal. As the potential relaxes it in this supercell, without DFT, the interstitial can rest in several forms. Form A is at (0.00, 0.00, 0.50), with 2 Y at 2.38 Å and 4 In at 2.60 Å. Form B, which is 0.02 eV higher, is at (0.25, 0.38, 0.22), with 2 Y at 2.32 to 2.58 Å and 3 Co at 2.34 to 2.50 Å. Form C, which is 0.04 eV higher, is at (0.25, 0.50, 0.31), with 2 Y at 2.36 Å, 2 Co at 2.51 Å and 3 In at 2.55 to 2.59 Å. Form D, which is 0.11 eV higher, is a pair of Co atoms 2.16 Å apart that share one Co1 site. In r²SCAN, form A is the lowest, and form B is 0.21 eV higher, form C is 0.22 eV higher and form D is 0.25 eV higher. Energies are counted from the interstitial's lowest form, and the potential's values, in the same supercell, are in brackets. Those values, all of the potential's other figures below and the lengths of the hops come from structures that the potential relaxed and DFT didn't. The interstitial's hop calculated in r²SCAN is one from form B to form D, in which 2 atoms move together, by 0.84 and 0.80 Å, with its saddle at 0.44 eV (0.15). The potential's own energies, on structures that it relaxed and DFT didn't, give 0.15 eV in this supercell. Taken as they stand, DFT's give a path along a at 0.44 eV. That figure fails a check, so it may be far off, and doesn't count as a value. For such a defect a potential can be much farther from DFT than for a simple ion in a salt. In the supercell the potential has 0.15 eV for the saddle that limits its own easiest path, and on the same structures, with no atom moved, a second potential, MACE-MPA-0, has 0.16 eV.", "The remaining notes are on the crystal's structure and ground state.", "The magnetic order is undecided, since the lowest states are too close to rank with confidence."]}, "run_times": {"this_calculation": ["The learned potential PET-OMat, relaxations and nudged elastic bands for an interstitial's hops, then single points of the smaller cell in MACE-MPA-0 (65 atoms, at least 9 paths, minima and saddles relaxed again with 257 atoms): 12 min on 16 vCPUs (AMD EPYC).", "The learned potential PET-OMat, finite-difference Hessian to precondition DFT's steps, 5 runs (65 atoms): 40 to 43 s each on 4 vCPUs (AMD EPYC), summing to 3.5 min.", "r²SCAN single point, 19 runs (65 atoms, 48 k-points, spin-polarised): 2.8 to 6.4 min each on 16 vCPUs (AMD EPYC), summing to 81 min.", "Together these used 25 vCPU-hours."]}}